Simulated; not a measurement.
{"formula": "Ba6AsN", "space_group": "C2/m", "property": "magnetic ground state among collinear orders", "method": {"name": "r²SCAN+rVV10", "program": "dft", "known_error": "On metals with no moment on V to Ni or in an f shell in our tests, it told rightly whether a magnet has a net moment or is an antiferromagnet in 4 of 7, gave moments to 7 of 18 that have no magnetic order, and made weak magnets' moments several times too large. Its competing phases and elements may have used any of our builds. Put on one zero, their energies agreed within 0.13 meV per atom in nine of ten, but about one magnetic run in fifty ended in another state."}, "notes": ["The moments are spins alone, and a site's is that within a sphere whose radius is about 0.4 of its atom's shortest bond.", "A label such as Ba1 counts that element's sites, in the structure's order.", "The polarisation is averaged over about 0.1 eV, and is negative since it favours the spin of the negative moments."], "caution": "Some of these results are doubtful; see the notes after them.", "values": {"magnetic_order": "ferrimagnetic", "kind_of_order_is_decided_in_this_method": false, "net_moment_μB_per_formula_unit": 0.0, "site_moments_μB": {"Ba1": 0.04, "Ba2": [0.0, -0.02], "N": -0.03}, "spin_polarisation_at_fermi_level_percent": -76, "whole_band_gap_of_the_insulating_spin_eV": 0.12, "list_of_orders": [{"order": "the ground state's order (spins opposed in none of the Ba2–N pairs at 2.76 Å, all of the Ba1–N pairs at 2.80 Å, all of the Ba1–Ba2 pairs at 3.92 Å, none of the Ba1–Ba1 pairs at 3.99 Å, none of the Ba2–Ba2 pairs at 5.53 Å and none of the Ba1–Ba1 pairs at 5.61 Å)", "energy_meV_per_magnetic_atom": -17.5}, {"order": "spins opposed in all of the Ba1–N pairs at 2.80 Å, none of the Ba1–Ba1 pairs at 3.99 Å and none at 5.61 Å", "energy_meV_per_magnetic_atom": -15.3}, {"order": "parallel spins", "energy_meV_per_magnetic_atom": 0}, {"order": "spins opposed in all of the Ba1–Ba2 pairs at 3.92 Å, none of the Ba1–Ba1 pairs at 3.99 Å, all of the Ba2–Ba2 pairs at 5.53 Å and all of the Ba1–Ba1 pairs at 5.61 Å", "energy_meV_per_magnetic_atom": 6.2}]}, "structure": {"cell": {"a": 7.913, "b": 13.418, "c": 7.207, "beta": 108.52}, "sites": [["Ba", "4i", 0.2399, 0, 0.6922], ["Ba", "8j", 0.1849, 0.3543, 0.7532], ["As", "2a", 0, 0, 0], ["N", "2d", 0, 0.5, 0.5]], "relaxed_in": "r²SCAN+rVV10", "starting_structure": "a calculated one from the Alexandria database"}, "ground_state": {"method": "r²SCAN+rVV10", "program": "dft", "energy_above_hull_meV_per_atom": 64}, "notes_on_the_results": {"notes": ["Another order lies about as low in the rougher runs, and the net moment is small, so the kind of order isn't decided.", "By their coarse meshes of k-points, the list's energies can be several meV off.", "Spins are parallel out to 2.76 Å, and opposed in all of the Ba1–N pairs at 2.82 Å and in none of the Ba1–Ba1 pairs at 3.93 Å. Each spin is spread over several atoms or lies between them. The spin density's absolute value adds up to 3.00 μB per formula unit, and the moments within atomic spheres, without their signs, to 0.16. The state that counts as parallel spins has a net moment of 1.95 μB per formula unit, though part of that state's own spin density is opposed, so that its absolute value adds up to 3.26. DFT often gives a metal weak moments that the real one lacks, so this one's may not be real.", "This is the lowest state found from 19 collinear starts. The list's distances and energies, per magnetic atom, are from rougher runs with fewer k-points, on the structure relaxed from parallel spins. With the two compared states relaxed and with the full k-points, this state lies 20 meV per magnetic atom below parallel spins. Most of the moment lies outside the spheres of the atoms that count as magnetic, so these energies aren't couplings between those atoms' spins. The list leaves out the starts that lost their opposed spins, or that were compared only on other k-points, and some higher states. The atoms that count as magnetic here are 2/3 of the Ba and all of the N.", "In its magnetic order, a distortion strains the crystal by up to 0.7% and shifts atoms by up to 0.04 Å, which is averaged out in the structure that is given. Before that averaging, half of Ba2 has 1 N at 2.78 Å and half has 1 N at 2.73 Å.", "It is a half-metal, with its gap in the spin of the positive moments. The polarisation's average reaches an edge of that gap, so the polarisation isn't a half-metal's 100% in the other spin, and the crystal may only be near one.", "The ground state's bands, in r²SCAN+rVV10, touch or overlap only slightly, and that functional can close a real gap."]}}